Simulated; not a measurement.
{"formula": "C2H10Cr2N2O7", "space_group": "C2/c", "property": "relaxed structure and formation energy", "method": {"name": "r²SCAN+U+rVV10 (U = 1 eV on Cr)", "program": "dft", "known_error": "On molecular and organic crystals with hydrogen in our tests, none with a Hubbard U, it put 14 formation energies 0.1 eV per atom below their measured enthalpies, and made volumes 5% too small, on average. Its competing phases and elements may have used any of our builds. Put on one zero, their energies agreed within 0.13 meV per atom in nine of ten, but about one magnetic run in fifty ended in another state."}, "notes": ["The hull is built from a list of measured and predicted phases of these elements, in the same method. Most of those were relaxed by a learned potential and then loosely by DFT, which in a few left the potential's cell as it was.", "The energies of the metals with a U, and of O₂, F₂ and Cl₂, each have a shift that is fitted to measured formation enthalpies.", "The formation energy leaves out zero-point energy, which matters with so much hydrogen, and in our tests those of compounds rich in N–H bonds lay 0.06 to 0.19 eV per atom below their measured enthalpies.", "An organic compound can lie far above the hull and still keep, since its bonds change only over high barriers.", "The groups are judged by their atoms' distances, and leave out bonds to metals.", "A label such as H1 counts that element's sites, in the structure's order.", "The formation energy is relative to N₂ molecules, H₂ molecules, Cr's fitted energy, graphite and O₂'s fitted energy.", "Our list of phases has no other structure of this formula, so none was compared.", "In our tests on oxides, the gap in r²SCAN with a U missed measured ones by 0.5 eV on average, and was about as often too wide as too narrow."], "structure": {"cell": {"a": 13.361, "b": 7.654, "c": 8.427, "beta": 109.1}, "sites": [["N", "8f", 0.1468, 0.0825, 0.2857], ["H", "8f", 0.0493, 0.0355, 0.9029], ["H", "8f", 0.0484, 0.1976, 0.4055], ["H", "8f", 0.1565, 0.0358, 0.7334], ["H", "8f", 0.1482, 0.1823, 0.2042], ["H", "8f", 0.2108, 0.0971, 0.3948], ["Cr", "8f", 0.1219, 0.4134, 0.8435], ["C", "8f", 0.0478, 0.0823, 0.3292], ["O", "4e", 0, 0.4793, 0.25], ["O", "8f", 0.1192, 0.3104, 0.0082], ["O", "8f", 0.139, 0.2777, 0.7091], ["O", "8f", 0.2139, 0.4404, 0.3923]], "relaxed_in": "r²SCAN+U+rVV10 (U = 1 eV on Cr)", "before_relaxation": {"source": "a measured one from the Crystallography Open Database", "space_group": "C2/c", "cell": {"a": 13.526, "b": 7.801, "c": 8.706, "beta": 109.14}, "sites": [["N", "8f", 0.1467, 0.0935, 0.2932], ["H", "8f", 0.0421, 0.0046, 0.8928], ["H", "8f", 0.0429, 0.1968, 0.3917], ["H", "8f", 0.1497, 0.0002, 0.7366], ["H", "8f", 0.1505, 0.186, 0.2356], ["H", "8f", 0.2, 0.0935, 0.3861], ["Cr", "8f", 0.1215, 0.4008, 0.8424], ["C", "8f", 0.046, 0.0954, 0.3288], ["O", "4e", 0, 0.4925, 0.25], ["O", "8f", 0.1179, 0.2991, 0.0023], ["O", "8f", 0.1398, 0.2664, 0.7116], ["O", "8f", 0.2132, 0.4539, 0.39]]}}, "values": {"formation_energy_eV_per_atom": -0.855, "energy_above_hull_meV_per_atom": 317, "band_gap_eV": 3.03, "gap_is_direct": false, "least_direct_gap_eV": 3.07, "density_g_per_cm3": 2.27, "volume_Å3_per_atom": 8.85, "magnetic_order": "none", "covalent_groups_of_non_metals_per_formula_unit": {"C2H10N2": 1}, "dimensions_of_bonding": 0, "is_polar": false, "nearest_neighbours_Å": {"N–H": 1.03, "H–C": 1.09, "Cr–O": 1.61}, "neighbours": {"N": "3 H (2 at 1.03 and 1 at 1.04 Å) and 1 C at 1.48 Å", "H1 and H2": "1 C at 1.09 Å", "H3, H4 and H5": "1 N at 1.03 to 1.04 Å, facing 1 O at 1.77 to 1.87 Å (N–H···O 152 to 161°)", "Cr": "4 O (3 at 1.61 and 1 at 1.76 Å) [CrO₄ tetrahedron]", "C": "2 H at 1.09 Å (110° apart), 1 N at 1.48 Å and 1 C at 1.52 Å (N–C–C 110°)", "O1": "2 Cr at 1.76 Å (124° apart)", "O2, O3 and O4": "1 Cr at 1.61 Å"}, "shortest_distances_of_other_pairs_Å": {"Cr–Cr": 3.12}, "lowest_mixture_of_other_formulas": [{"formula": "NH4CH2O2N", "space_group": "Ibam", "share_of_atoms": 0.478, "formation_energy_eV_per_atom": -0.74, "structure_is_from": "the Materials Project"}, {"formula": "Cr(OH)3", "space_group": "R-3", "share_of_atoms": 0.304, "formation_energy_eV_per_atom": -1.58, "structure_is_by_analogy": true}, {"formula": "CrO(OH)", "space_group": "Pmn2_1", "share_of_atoms": 0.174, "formation_energy_eV_per_atom": -1.933, "structure_is_from": "the Materials Project"}, {"formula": "C", "share_of_atoms": 0.043}], "energy_above_that_mixture_meV_per_atom": 317}, "measured": ["Measured at 293 K: a = 13.526 Å, b = 7.801 Å, c = 8.706 Å and β = 109.14° (Lorenzo-Luis et al., Acta Crystallographica C, 1995; COD 2003608). The relaxed volume is 6.2% smaller. In the measured cell, the relaxed fractional coordinates put every atom but H within 0.11 Å of its measured place, and every H within 0.30 Å. A measured place of H is often rough, above all where it was found with X-rays, which hardly see H and put it too near the atom that it is bonded to.", "Measured: volume 9.43 Å³/atom (293 K, diffraction)."], "notes_on_the_results": {"notes": ["DFT reaches this structure both by itself and after a learned potential has taken the relaxation's first steps. No distortion of lower symmetry was looked for, except any that an order of spins or orbitals brings, so the crystal may be unstable against one.", "Its volume ends 6% smaller than in the measured structure from which it began. The calculation leaves out thermal and zero-point expansion.", "Through its 4 O, Cr shares a corner with 1 Cr (Cr–O–Cr 124°). That count leaves out N and C.", "The strongest bonds, judged by their lengths, form separate C₂H₁₀N₂ and Cr₂O₇ groups, and the shortest contact between those is H–O at 1.77 Å. Between atoms other than H it is N–O at 2.75 Å.", "The relaxed crystal is itself among the listed phases, and the Materials Project or the COD lists a sample in its space group.", "No moments survive from a start with parallel spins.", "Occupations of the d shells' natural orbitals, out of 1 for each spin, with U = 1 eV on Cr: Cr, 0.45 × 2, 0.43 × 2, 0.41 in both spins.", "The band gap is indirect, from Γ to a point near k = (0.28, 0, 0.35). The least direct gap lies at a point near k = (0.22, 0, 0.12). Here k is in the reciprocal axes of the conventional cell."]}, "run_times": {"relaxation_and_ground_state": ["The learned potential PET-OMat, first guess at the structure, which DFT may not use (46 atoms): 13 s on 4 vCPUs (Intel Xeon).", "r²SCAN+U+rVV10 single point, 2 runs (46 atoms, 3×3×3 k-mesh, spin-polarised): 11 to 19 s each on 16 vCPUs (Intel Xeon).", "r²SCAN+U+rVV10 relaxation, 4 runs (46 atoms): from 13 s (18 k-points, 6 steps) to 18 s (100 k-points, 2 steps) on 16 vCPUs, summing to 64 s.", "r²SCAN+U+rVV10 single point with band energies, 3 runs (46 atoms, 100 k-points): from 14 s (bands at 11 k-points) to 23 s (bands at 62 k-points) on 16 vCPUs (AMD EPYC), summing to 52 s.", "Together these used 40 vCPU-minutes."]}}